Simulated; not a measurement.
{"material": "amorphous Zr₀.₈Ho₀.₂O₁.₉ on 4H-SiC", "family": "amorphous insulators on GaN and silicon carbide", "design": {"channel": "4H-SiC", "host": "Zr", "guest": "Ho", "share": 0.2, "nitrogen": 0}, "what": "one cell of amorphous Zr₀.₈Ho₀.₂O₁.₉", "formula": "Ho6Zr24O57", "method": "Quenched from the melt with the learned potential PET-MAD, which also gave the vibrations, and relaxed with its cell in r²SCAN (our DFT code). The gap with vibrations is from one snapshot, so its difference from the gap at rest is noisy. A gap is at Γ. It passes over one filled level for every 20 anions, and up to as many empty ones that are spread over fewer than ten atoms. The optical permittivity is from r²SCAN in VASP.", "check_against_measurements": {"summary": "Barriers for holes were compared with 18 photoemission values from three groups, mostly of simple oxides on GaN. A change of insulator within one group's values was 0.63 eV off, against 1.03 eV for predicting no change, but among the metal oxides alone it was hardly better than predicting no change. Barriers for electrons failed the same check (1.6 eV off, no better than no change), and oxynitrides, the interface's own dipole and the other properties are unchecked.", "properties": {"barrier for holes": {"bar": "missed, with an error in a change of 0.63 eV, where 0.5 was allowed and predicting no change gives 1.03", "least_change_taken_as_resolved": "0.65 eV"}}, "failed": {"barrier for electrons": "an error in a change of 1.63 eV, against a bar of 0.50 and 1.60 for predicting no change"}}, "known_limit": "Against 12 measured cases on GaN and SiC, ten of this method's conduction edges were within about 0.8 eV, as often high as low. MgO's was about 3 eV too low, and that of an oxide of Al and Ti 1.5 eV too high. So a change in the barrier for electrons between insulators was no better than predicting none. Where our DFT code holds a lanthanide's 4f shell in the core, it uses pslibrary's PAW files with an added f projector. That projector was set by agreement with VASP, so a repeat in VASP isn't wholly independent.", "caveats": ["The learned potential treated Ho as Y. DFT has Ho with its 4f shell in the core, so the edges leave out any 4f levels.", "By our own rule, a cell is partly crystallised if its cations' strongest Bragg peak is over half a perfect crystal's. Glassy ones have 0.15 to 0.4 of it, and some lie between.", "The hybrid's gaps of these glasses can miss those of real films by about 2 eV either way. Silica's is 9.9 eV against a measured 8.9 (Afanas'ev and Stesmans, 2000), and MgO's barriers on GaN are 2.3 eV for holes and 0.1 for electrons, against a measured 1.2 and 2.8 (Supardan and colleagues, 2019)."], "quench_ps": 13.8, "partly_crystallised": false, "density_g_cm3": 5.776, "optical_permittivity_zz": 4.214, "gap_ev": {"r2scan": 4.234, "hse06": 5.307, "dielectric_dependent_pbe0": 5.95, "dielectric_dependent_pbe0_with_vibrations": 5.815}, "cations": {"Ho": {"anions_around": 6.833, "median_bond_angstrom": 2.305}, "Zr": {"anions_around": 6.583, "median_bond_angstrom": 2.127}}, "largest_force_left_ev_angstrom": 0.04, "structure_from_learned_potential": {"lattice_angstrom": [[10.584, 0.0, 0.0], [0.0, 10.584, 0.0], [0.0, 0.0, 10.584]], "sites_fractional": [["O", 0.8721, 0.7752, 0.1081], ["O", 0.3048, 0.921, 0.2141], ["Zr", 0.2696, 0.3191, 0.6438], ["O", 0.0892, 0.4843, 0.2896], ["Zr", 0.8678, 0.1592, 0.2541], ["O", 0.303, 0.4228, 0.0438], ["Zr", 0.1579, 0.0521, 0.2353], ["O", 0.973, 0.8114, 0.8015], ["O", 0.4922, 0.5026, 0.8364], ["Zr", 0.4449, 0.5461, 0.1345], ["O", 0.3693, 0.3957, 0.2805], ["O", 0.6818, 0.3347, 0.5477], ["Zr", 0.6202, 0.7749, 0.5736], ["O", 0.1167, 0.7038, 0.0265], ["Ho", 0.1454, 0.1355, 0.8894], ["O", 0.5905, 0.6595, 0.0377], ["O", 0.1266, 0.4081, 0.5523], ["O", 0.5826, 0.5671, 0.2772], ["O", 0.5972, 0.9868, 0.5447], ["O", 0.107, 0.1955, 0.6806], ["O", 0.5794, 0.2891, 0.7721], ["O", 0.2848, 0.6926, 0.7969], ["O", 0.2587, 0.3871, 0.8171], ["O", 0.8009, 0.8193, 0.6156], ["O", 0.3469, 0.163, 0.843], ["Ho", 0.9214, 0.3197, 0.5957], ["Zr", 0.6311, 0.1613, 0.6272], ["Zr", 0.1708, 0.0601, 0.5436], ["Zr", 0.1948, 0.5518, 0.917], ["O", 0.2209, 0.9466, 0.8212], ["O", 0.3379, 0.6558, 0.2609], ["O", 0.3569, 0.6521, 0.0022], ["Ho", 0.7465, 0.4749, 0.386], ["O", 0.1637, 0.173, 0.3906], ["O", 0.6749, 0.6571, 0.75], ["O", 0.5367, 0.3795, 0.0822], ["Zr", 0.3992, 0.9866, 0.7372], ["Zr", 0.148, 0.7878, 0.7098], ["Zr", 0.0838, 0.5729, 0.4609], ["O", 0.2796, 0.187, 0.1479], ["Zr", 0.6263, 0.4642, 0.6923], ["Ho", 0.4248, 0.5382, 0.4299], ["O", 0.1448, 0.9312, 0.3933], ["O", 0.0403, 0.7147, 0.3204], ["O", 0.7826, 0.0887, 0.0948], ["O", 0.036, 0.2171, 0.1638], ["O", 0.6166, 0.8972, 0.1602], ["O", 0.8662, 0.3023, 0.378], ["Ho", 0.2689, 0.8456, 0.0212], ["O", 0.0659, 0.4631, 0.0463], ["O", 0.3509, 0.1328, 0.6027], ["Zr", 0.1689, 0.3582, 0.1767], ["O", 0.5127, 0.1564, 0.027], ["O", 0.5807, 0.0478, 0.7845], ["Zr", 0.9167, 0.9536, 0.0382], ["O", 0.2746, 0.8954, 0.5904], ["O", 0.8265, 0.5602, 0.213], ["O", 0.5538, 0.1437, 0.3169], ["O", 0.764, 0.916, 0.9082], ["O", 0.4577, 0.8877, 0.9313], ["O", 0.7279, 0.7888, 0.3696], ["O", 0.1156, 0.9899, 0.0469], ["O", 0.9686, 0.9912, 0.2363], ["Zr", 0.8885, 0.6404, 0.7045], ["O", 0.2577, 0.6498, 0.4975], ["Zr", 0.7021, 0.7117, 0.1839], ["O", 0.0575, 0.5863, 0.7774], ["Zr", 0.4967, 0.693, 0.8622], ["O", 0.4869, 0.8079, 0.7017], ["Zr", 0.4569, 0.242, 0.1946], ["O", 0.4833, 0.8157, 0.4191], ["O", 0.4244, 0.4089, 0.5883], ["O", 0.8188, 0.4545, 0.7332], ["O", 0.7885, 0.0378, 0.3816], ["Zr", 0.2987, 0.8053, 0.3768], ["Zr", 0.6099, 1.0, 0.9859], ["Zr", 0.0013, 0.622, 0.1581], ["Zr", 0.4456, 0.3165, 0.9076], ["O", 0.9546, 0.0649, 0.8776], ["Ho", 0.9301, 0.867, 0.4248], ["O", 0.8956, 0.5341, 0.5207], ["O", 0.0088, 0.9724, 0.6017], ["O", 0.8118, 0.1413, 0.6593], ["O", 0.0246, 0.7244, 0.5716], ["Zr", 0.6153, 0.9649, 0.3472], ["O", 0.6093, 0.5837, 0.5281], ["Zr", 0.8671, 0.9666, 0.7401]]}, "structure_after_r2scan": {"lattice_angstrom": [[10.299, 0.045, -0.043], [0.045, 10.649, 0.131], [-0.043, 0.131, 10.725]], "sites_fractional": [["O", 0.8746, 0.7777, 0.1138], ["O", 0.2996, 0.9176, 0.2111], ["Zr", 0.2711, 0.3146, 0.6548], ["O", 0.0998, 0.4838, 0.2968], ["Zr", 0.8491, 0.1573, 0.2569], ["O", 0.3067, 0.4174, 0.0466], ["Zr", 0.1533, 0.0547, 0.237], ["O", 0.9634, 0.8067, 0.7983], ["O", 0.4943, 0.5041, 0.8391], ["Zr", 0.4496, 0.5434, 0.1327], ["O", 0.3831, 0.3907, 0.2799], ["O", 0.6809, 0.336, 0.5465], ["Zr", 0.6129, 0.7715, 0.5678], ["O", 0.1144, 0.7116, 0.0253], ["Ho", 0.1391, 0.1317, 0.8837], ["O", 0.5957, 0.6595, 0.0378], ["O", 0.1256, 0.4055, 0.559], ["O", 0.5858, 0.5681, 0.2764], ["O", 0.5854, 0.9966, 0.5359], ["O", 0.1016, 0.193, 0.6789], ["O", 0.5791, 0.2893, 0.7725], ["O", 0.2853, 0.6969, 0.7985], ["O", 0.2568, 0.3954, 0.8195], ["O", 0.7957, 0.8188, 0.6099], ["O", 0.34, 0.1743, 0.8282], ["Ho", 0.9174, 0.3148, 0.593], ["Zr", 0.6224, 0.1653, 0.6257], ["Zr", 0.1683, 0.0627, 0.543], ["Zr", 0.1931, 0.554, 0.9211], ["O", 0.219, 0.9497, 0.8274], ["O", 0.3383, 0.6509, 0.2547], ["O", 0.3568, 0.6525, 0.0029], ["Ho", 0.7484, 0.4732, 0.3867], ["O", 0.1548, 0.1739, 0.3905], ["O", 0.675, 0.6514, 0.7461], ["O", 0.5487, 0.3793, 0.0784], ["Zr", 0.3985, 0.9856, 0.7377], ["Zr", 0.1422, 0.7948, 0.7135], ["Zr", 0.0874, 0.5685, 0.465], ["O", 0.2836, 0.1873, 0.1627], ["Zr", 0.6226, 0.463, 0.6907], ["Ho", 0.4253, 0.5296, 0.4246], ["O", 0.146, 0.9344, 0.3975], ["O", 0.0617, 0.72, 0.3243], ["O", 0.7791, 0.0864, 0.0858], ["O", 0.0271, 0.2201, 0.1686], ["O", 0.6102, 0.8977, 0.1621], ["O", 0.8619, 0.2989, 0.3761], ["Ho", 0.2686, 0.8483, 0.0221], ["O", 0.0665, 0.4722, 0.0569], ["O", 0.354, 0.1347, 0.6], ["Zr", 0.1663, 0.3538, 0.183], ["O", 0.5015, 0.1572, 0.0193], ["O", 0.5864, 0.0466, 0.781], ["Zr", 0.9165, 0.9543, 0.0395], ["O", 0.2729, 0.8999, 0.6015], ["O", 0.8349, 0.5686, 0.2257], ["O", 0.6069, 0.1515, 0.285], ["O", 0.7591, 0.9091, 0.9129], ["O", 0.4577, 0.8876, 0.9288], ["O", 0.7284, 0.7941, 0.3688], ["O", 0.1166, 0.9985, 0.0471], ["O", 0.9625, 0.9912, 0.2338], ["Zr", 0.8866, 0.635, 0.7018], ["O", 0.2665, 0.6431, 0.4936], ["Zr", 0.7016, 0.715, 0.1861], ["O", 0.0535, 0.5846, 0.7858], ["Zr", 0.4988, 0.6941, 0.8623], ["O", 0.4924, 0.8127, 0.7037], ["Zr", 0.4705, 0.2441, 0.188], ["O", 0.478, 0.8177, 0.4161], ["O", 0.4246, 0.4075, 0.5907], ["O", 0.8202, 0.4476, 0.7277], ["O", 0.7975, 0.0312, 0.3919], ["Zr", 0.2897, 0.7966, 0.3661], ["Zr", 0.609, 0.0013, 0.9887], ["Zr", 0.0107, 0.6279, 0.1656], ["Zr", 0.4438, 0.321, 0.9066], ["O", 0.948, 0.0583, 0.8719], ["Ho", 0.9346, 0.8657, 0.4303], ["O", 0.8942, 0.5331, 0.5183], ["O", 0.0081, 0.9665, 0.6068], ["O", 0.8087, 0.1382, 0.6531], ["O", 0.0287, 0.7197, 0.5737], ["Zr", 0.619, 0.9639, 0.3488], ["O", 0.6062, 0.5834, 0.5251], ["Zr", 0.8525, 0.9623, 0.7405]]}, "run_times": ["r²SCAN and HSE06 on the channel's crystal in our DFT code (8 atoms): 8 s on 16 vCPUs (Intel Xeon).", "melt, quench and vibrations of the glass with PET-MAD, 6 runs (87 atoms): 1,401 to 1,498 s each on 4 vCPUs (AMD EPYC).", "r²SCAN relaxation of the glass in our DFT code, 6 runs (87 atoms): 111 to 267 s each on 16 vCPUs (AMD EPYC, Intel Xeon).", "levels of the glass in our DFT code, once with HSE06 and twice with dielectric-dependent PBE0, 6 runs (87 atoms): 180 to 390 s each on 16 vCPUs (AMD EPYC, Intel Xeon).", "melt and quench of the insulator on the channel with PET-MAD, 10 runs (267 atoms): 757 to 2,320 s each on 16 vCPUs (AMD EPYC, Intel Xeon).", "r²SCAN relaxation of the stack in our DFT code, 10 runs (363 atoms): 226 to 630 s each on 16 vCPUs (AMD EPYC, Intel Xeon)."]}